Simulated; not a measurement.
{"formula": "V5MoRh2", "space_group": "Amm2", "property": "orbital make-up of the electronic states", "method": {"name": "r²SCAN, with Löwdin's projections of the states", "program": "our DFT code", "known_error": "In our tests on 61 crystals, our DFT code and VASP agreed within 0.05 eV on a centre and 1 point on a share nine times in ten, but another choice of orbitals often changes a share by 10 to 60% of itself, and typically moves a centre by 0.1 eV, or by 0.3 for an early metal's d and 0.7 for a metal's p."}, "notes": ["Our DFT code projects the states on free atoms' orbitals, made orthogonal by Löwdin's method, and our own script averages over energy, so counts and shares are approximate.", "A shell's centre is the mean energy of the middle 80% of its filled states, over all its element's atoms, and its marks are the means around their 10% and 90% points. Its count includes its share of the bonds, so a formally empty shell has one too.", "Energies are from the Fermi level, and states are counted down to −12 eV, or −17 for V 3d and Mo 4d. A shell may have gaps between its marks, so its centre is a mean and needn't be a level. Weight in a distant band can pull a mark far out, and the centre too.", "Densities of states are of both spins, and are converged to about 5%, except beside narrow peaks and in dips. Those at the Fermi level are averaged over about 0.1 eV, so beside a steep edge they take in its tail.", "The rest of the states lies in shells that aren't named, such as most elements' outer s, or in no orbital, as between the atoms. Most metals' empty p shells aren't projected on, so their neighbours' counts and shares take in part of that weight."], "caution": "The crystal's structure or ground state is in some doubt; see the notes after the results.", "structure": {"cell": {"a": 4.209, "b": 6.051, "c": 8.535}, "sites": [["V", "2a", 0, 0, 0], ["V", "4d", 0, 0.242, 0.2516], ["V", "4e", 0.5, 0.2393, 0.0044], ["Mo", "2b", 0.5, 0, 0.2569], ["Rh", "2a", 0, 0, 0.5116], ["Rh", "2b", 0.5, 0, 0.7484]], "relaxed_in": "r²SCAN", "starting_structure": "a calculated one from the Open Quantum Materials Database"}, "values": {"filled_shells": {"V 3d": {"electrons_per_atom": 3.9, "centre_eV": -2.01, "lower_mark_eV": -4.3, "upper_mark_eV": -0.5}, "Mo 4d": {"electrons_per_atom": 5.5, "centre_eV": -2.59, "lower_mark_eV": -4.6, "upper_mark_eV": -1.1}, "Rh 4d": {"electrons_per_atom": 8.2, "centre_eV": -3.78, "lower_mark_eV": -5.0, "upper_mark_eV": -1.8}}, "states_at_the_fermi_level_per_eV_per_atom": 0.93, "mean_states_per_eV_per_atom_in_ranges_from_the_fermi_level": {"−1.5 to 0 eV": 0.98, "−0.3 to 0 eV": 0.75, "0 to 0.3 eV": 0.93, "0 to 1.5 eV": 1.24}, "shares_at_the_fermi_level_percent": {"V 3d": 73, "Rh 4d": 17, "Mo 4d": 3, "the rest": 8}, "states_at_the_fermi_level_per_eV_per_atom_of_its_element": {"V 3d": 1.08, "Mo 4d": 0.21, "Rh 4d": 0.62}}, "ground_state": {"method": "r²SCAN", "program": "our DFT code", "energy_above_hull_meV_per_atom": 48, "magnetic_order": "ferrimagnetic", "kind_of_order_is_decided_in_this_method": false}, "notes_on_the_results": {"notes": ["Within 1.5 eV of the Fermi level the density of states, per eV and atom and averaged over about 0.1 eV, is highest (1.73) at +0.65 eV. Within 1.5 eV of the Fermi level it is lowest (0.62) at −0.55 eV.", "The remaining notes are on the crystal's structure and ground state.", "The magnetic order is undecided, since the lowest states are too close to rank with confidence. DFT often gives a metal weak moments that the real one lacks, so this one's may not be real."]}, "run_times": {"this_property": ["Our DFT code, r²SCAN single point with density of states (8 atoms, 441 k-points, 2,704-point k-mesh for the density of states, spin-polarised): 84 s on 16 vCPUs (AMD EPYC)."]}}